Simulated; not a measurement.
{"formula": "CaNd2Po4", "space_group": "P2/m", "property": "refractive index and optical absorption", "method": {"name": "r²SCAN+rVV10 by independent particles, moved to HSE06's gap, without excitons, local fields, phonons or spin–orbit coupling", "program": "our DFT code", "known_error": "We have no test with 4f electrons held in the core, and in our tests on 54 other crystals with direct gaps over 1.2 eV, it missed the refractive index measured below the gap by 3% on average."}, "notes": ["The remaining notes are on the crystal's structure and ground state.", "Nearly all the compounds of Po from which the hull is built are copies of like elements' compounds, so a missing competing phase is likelier than usual.", "Nd is calculated as trivalent, with its 4f electrons held in the core, so their moment and levels are left out. Its PAW file is pslibrary's, regenerated with an added f projector that was set by agreement with VASP.", "Without spin–orbit coupling, the gap in r²SCAN+rVV10 of a compound of Pb, Bi or Po can be far wider than the real one, as it is in PbTe and Bi₂Te₃."], "caution": "Some of these results are doubtful; see the notes after them.", "structure": {"cell": {"a": 7.858, "b": 4.577, "c": 7.85, "beta": 108.37}, "sites": [["Ca", "1a", 0, 0, 0], ["Nd", "1e", 0.5, 0.5, 0], ["Nd", "1g", 0.5, 0, 0.5], ["Po", "2m", 0.2474, 0, 0.7474], ["Po", "2n", 0.2414, 0.5, 0.2589]], "relaxed_in": "r²SCAN+rVV10", "starting_structure": "a calculated one, made by putting other elements into a structure from the Materials Project or the Crystallography Open Database, with its cell estimated from like compounds, by learned potentials and a fit to DFT's volumes"}, "values": {"refractive_index_at_long_wavelengths": 3.01, "electronic_permittivity": 9.06, "refractive_index_at_589_nm": 4.29, "refractive_index_at_589_nm_by_polarisation": {"nearly perpendicular to the bc plane": 3.84, "along b": 4.34, "at 10° from c": 4.66}, "birefringence_at_long_wavelengths": 0.195, "birefringence_at_589_nm": 0.826, "abbe_number": null, "onset_of_direct_absorption_at_1_per_μm_eV": 1.95, "onset_above_band_gap_eV": 1.13, "onset_of_direct_absorption_at_10_per_μm_eV": 2.12, "direct_absorption_at_589_nm_per_μm": 8.8, "efficiency_of_an_ideal_solar_cell_0.5_μm_thick_by_direct_absorption_percent": 8.7}, "ground_state": {"method": "r²SCAN+rVV10", "program": "our DFT code", "energy_above_hull_meV_per_atom": 38, "magnetic_order_without_4f_moments": "none"}, "notes_on_the_results": {"notes": ["Every transition is moved up by 0.26 eV, which makes the least direct gap 0.82 eV, as in HSE06. That is also its band gap.", "The transition across r²SCAN+rVV10's least direct gap, at Γ, is weak: its Kane energy 2|p|²/m is 0.02 eV, as a mean over polarisations. That is summed over the 2 transitions within about 0.03 eV of the lowest. The first transition at that point whose mean Kane energy is 1 eV or more lies 1.23 eV higher.", "Direct absorption that is under 1 per μm, but can still matter in a thick piece, begins at the least direct gap of 0.82 eV.", "Some polarisation reaches 1 per μm at 1.94 eV, and at 2.05 eV all of them do, a spread of 0.11 eV. The first polarisation lies at 33° from c and the last along b, 90° apart.", "Up to 8 eV, the mean ε₂, smoothed by 0.1 eV, has peaks of 15 at 2.5 eV and 12 at 5.2 eV.", "Light of 589 nm lies above the direct gap, so the index there is the real part of a complex one, which we haven't tested and which can change fast with the wavelength. The mean index doesn't rise from 656 nm to 486, where it is 3.77 and 3.75, so it has no Abbe number.", "Sunlight (AM1.5G) offers 53.0 mA/cm² above the band gap of 0.82 eV, of which a film 500 nm thick on a mirror, with no reflection at its front, absorbs 18.4. With only the radiative loss of a perfect absorber with that gap, a film's efficiency would be 8.7%.", "With Po, spin–orbit coupling could lower the edge by anything from almost nothing to about 1.2 eV, and no value from this spectrum is corrected for that. If p, d or f levels of Po form a band edge, spin–orbit coupling mixes them, which can brighten a weak or forbidden transition, though not one that parity forbids, and can shrink the spread between polarisations. The 4f electrons of Nd are held in the core, so every transition from or to them is missing, and the real crystal can absorb light below these onsets.", "Spin–orbit coupling, which is left out, may take much of so narrow a gap or invert it, which would make this spectrum's edge false.", "The onsets share the error of HSE06's gap. We have no test on a narrow gap among heavy atoms with 4f electrons in the core, and in our tests on 56 compounds of Tl, Pb or Bi, HSE06 without spin–orbit coupling missed the measured gap by 0.5 eV on average, and was usually too wide.", "The remaining notes are on the crystal's structure and ground state.", "Another structure of this formula, one built by analogy with a form of CaNd₂Te₄, in space group I-42d, lies 8 meV per atom below the crystal.", "A further run in VASP shows that spin–orbit coupling may open, close or invert a gap in the ground state."]}, "run_times": {"this_property": ["Our DFT code, HSE06 single point with band energies (7 atoms, 54 k-points, bands at 5 k-points): 2.9 min on 16 vCPUs (Intel Xeon).", "Our DFT code, r²SCAN+rVV10 single point with independent-particle optics, 2 runs (7 atoms, 120 k-points): 53 s (1 k-point for the optics, 28 empty bands) and 20 min (61 empty bands, k·p interpolation between the k-points) on 4 vCPUs (Intel Xeon).", "Together these used 2.2 vCPU-hours."]}}